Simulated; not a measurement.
{"formula": "ZnGeN2", "space_group": "Pna2_1", "property": "band gap under pressure", "method": {"name": "r²SCAN, from cells of slightly less and more volume with the shape and atoms relaxed, at 0 K", "program": "dft", "known_error": "In our tests of r²SCAN on nine mostly stiff crystals without moments, the gap's dE/d ln V was on average 1.0 eV from the measured one and its dE/dP 7 meV per GPa, though a soft crystal's error per GPa can be many times that."}, "notes": ["The remaining notes are on the crystal's structure and ground state.", "The gap in r²SCAN is typically 20 to 30% too narrow, by our tests."], "structure": {"cell": {"a": 5.447, "b": 6.425, "c": 5.187}, "sites": [["Zn", "4a", 0.0837, 0.1245, 0], ["Ge", "4a", 0.0766, 0.6254, 0.0009], ["N", "4a", 0.0661, 0.61, 0.3596], ["N", "4a", 0.0979, 0.1403, 0.393]], "relaxed_in": "r²SCAN", "starting_structure": "a measured one from the Crystallography Open Database"}, "values": {"gap_slope_with_pressure_meV_per_GPa": 32.6, "gap_slope_with_log_volume_eV": -6.06, "least_direct_gap_slope_with_log_volume_eV": -6.06, "hydrostatic_bulk_modulus_GPa": 186}, "ground_state": {"method": "r²SCAN", "program": "dft", "energy_above_hull_meV_per_atom": 0, "band_gap_eV": 2.3, "magnetic_order": "none"}, "notes_on_the_results": {"notes": ["With 2% less and more volume (steps of 0.02 in ln V), and the shape and atoms relaxed, the pressure changes by +3.88 and −3.55 GPa, which is a bulk modulus of 186 GPa. Each 1% of volume changes a by 0.34%, b by 0.35% and c by 0.32%.", "The r²SCAN gap changes by +121 meV when squeezed and by −121 meV when stretched, so dE/d ln V is −6.06 eV and dE/dP is 32.6 meV per GPa.", "The gap stays direct, so the least direct gap has nearly the same slope."]}, "run_times": {"this_property": ["r²SCAN relaxation in a fixed cell, 6 runs (16 atoms, 200 k-points): from 11 s (2 steps) to 49 s (4 steps) on 16 vCPUs, summing to 3.0 min.", "r²SCAN single point with band energies, 3 runs (16 atoms, 54 k-points, bands at 42 k-points): 13 s each on 4 vCPUs (AMD EPYC), summing to 39 s.", "Together these used 51 vCPU-minutes."]}}